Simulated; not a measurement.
{"formula": "RbZnAuS2", "space_group": "Cmme", "property": "band gap", "method": {"name": "HSE06, without phonons or spin–orbit coupling, but for the values that name the coupling", "program": "dft", "known_error": "In our tests on 150 semiconductors to which it gave 1 to 4 eV, HSE06 missed the measured gap by 0.3 eV on average, and was up to about 1 eV too narrow in ionic ones."}, "notes": ["The change that spin–orbit coupling makes to the gap is from HSE06 made self-consistent with it.", "In our tests on 16 gaps under 4 eV, HSE06 with the coupling was 0.2 eV narrower than measured on average, and it can be 1 eV narrower in an ionic crystal.", "Coordinates of k are in the reciprocal axes of the conventional cell."], "structure": {"cell": {"a": 6.005, "b": 12.956, "c": 6.262}, "sites": [["Rb", "4g", 0, 0.25, 0.2606], ["Zn", "4a", 0.25, 0, 0], ["Au", "4d", 0, 0, 0.5], ["S", "8m", 0, 0.1044, 0.8023]], "relaxed_in": "r²SCAN+rVV10", "starting_structure": "a calculated one, made by putting other elements into a structure from the Materials Project or the Crystallography Open Database and relaxing it with the learned potential PET-OMat"}, "values": {"band_gap_eV": 2.58, "gap_type": "indirect", "valence_top_at": "Γ", "conduction_bottom_at": "zone-boundary point k = (0, 1, 0)", "least_direct_gap_eV": 2.65, "least_direct_gap_at": "zone-boundary point k = (0, 1, 0)", "band_gap_with_spin_orbit_eV": 2.4, "least_direct_gap_with_spin_orbit_eV": 2.46}, "ground_state": {"method": "r²SCAN+rVV10", "program": "dft", "energy_above_hull_meV_per_atom": 9, "band_gap_eV": 2.05, "band_gap_with_spin_orbit_eV": 1.86, "magnetic_order": "none"}, "run_times": {"this_property": ["HSE06 single point with band energies, 2 runs (10 atoms): 11 s (3×3×3 k-mesh, bands at 1 k-point) and 22 s (36 k-points, bands at 3 k-points) on 16 vCPUs (Intel Xeon).", "HSE06+SOC single point with band energies (10 atoms, 3×3×3 k-mesh, bands at 1 k-point): 97 s on 16 vCPUs (Intel Xeon).", "Together these used 35 vCPU-minutes."]}}